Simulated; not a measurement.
{"film": "amorphous Ga–Zn oxide (Ga:Zn = 2:1)", "defect": "an oxygen vacancy", "method": "Plane-wave PAW DFT in VASP 6.6.1, with the potentials In_d, Ga_d_GW, Zn, O and H, at 450 eV, in a periodic amorphous cell of about 72 metal atoms, made self-consistent at the one k-point (¼, ¼, ¼). Each run begins with a rough one in PBEsol, which in a charged cell gives a BRMIX warning, as it starts from neutral atoms. Every run is a single point at a structure that r²SCAN relaxed in our DFT code, in a cell that a learned potential had quenched. A defect's structure is a minimum from a search about one site. It needn't be the lowest there, nor its charge the stable one. The cell has one defect for about 100 O, and a uniform background cancels any charge. Its O are matched to the perfect film's by the least movement, which also names any vacant site, and a distance from the defect is from the nearest of that site and its H. r²SCAN and LAK are meta-GGAs, and HSE06 is a screened hybrid. A quadrupole coupling, as NMR sees it, is C_Q = eQV_zz/h, where V_zz is the largest principal value in size of the electric field gradient at the nucleus, with the atoms at rest and no spin. η is that tensor's asymmetry, from 0 to 1, and near 1 the sign of C_Q means little. Q is 2.85783 for ²H, −25.58 for ¹⁷O, 772 for ¹¹⁵In, 107 for ⁷¹Ga and 122 for ⁶⁷Zn, in mb (Pyykkö, Mol. Phys. 116, 1328, 2018), the last good to 8%. The cores are frozen, so their polarisation is left out. The atoms described are any H, any hydroxyl's O, the nearest metal to any H on metal and, where electrons are trapped, the nearby metal or pair of metals whose spheres gain most s electrons in r²SCAN. Beside an H, those must also match the metals that hold the electrons in our DFT code. If that leaves no O or no metal, the most changed one is added, which is that within 4 Å whose 1s level the defect moves most, up or down. In, Ga and Zn count as bonded to O within 2.65, 2.35 and 2.5 Å, and to H within 2.45, 2.2 and 2.25, and H to O within 1.3.", "film's_making": "The film is modelled by 8 cubic, periodic and stoichiometric cells of 168 atoms, with no surface and no hydrogen of their own. A learned potential cooled each from a melt, at 10 K/ps from 1,900 to 700 K, at no pressure. r²SCAN relaxed the cells to zero pressure, though a cube keeps a shear stress of about 1 GPa, and aged them: it put a vacancy (neutral, and +2) or a proton at each O, or a hydride beside each metal atom, relaxed, undid that and relaxed again, and kept any form that was over 0.04 eV lower with no O–O or metal–metal bond. A wider search can still find lower ones. A sputtered or ALD film isn't made so, and its structure may differ.", "known_errors": "Against PySCF's r²SCAN with all electrons in 11 small molecules, the gradients at In, Ga and Zn were on average 10 to 12% too small with the usual potentials, and 2 to 4% with semicore ones, which free the next s and p shells. With either they were about 4% too small at O, and 3% too large at H. In four cells of amorphous InGaZnO₄, semicore potentials raised In's by 10%, Ga's by 9% and Zn's by 4%. No value here is corrected for that. In five defects' cells with the usual potentials, a cutoff of 600 eV or four k-points moved an element's in r²SCAN by under 1% on average. No larger cell was tried, and no second code has repeated a film.", "lab_check": "Against seven measured couplings of Zn, Ga and O in crystalline oxides and hydroxides, r²SCAN's median miss was 20%, which misses our bar of 15%, LAK's 20% and HSE06's 18%. r²SCAN's were 20 to 26% too small at three Ga, 43% at the one Zn, and up to 17% too large at three O. With semicore potentials, which we tried afterwards, its median miss was 18%. We found none at In or H, or in a film.", "series": "Quadrupole couplings: oxygen vacancies in amorphous Ga–Zn oxide (Ga:Zn = 2:1)", "cell": {"name": "cell 2, site 87", "atoms_with_no_defect": "Ga48 Zn24 O96", "side_Å": 12.77, "film's_density_g/cm³": 5.08}, "charge": "0", "metals_about_the_vacant_site_in_the_perfect_film": "GaZn2", "atoms_within_4_Å_of_the_defect_or_described_below,_by_their_numbers_in_this_cell,_xyz_in_Å": "the vacant site: 0.00 0.00 0.00; Zn 53: -0.45 -0.93 0.77; Ga 11: -0.74 1.40 0.89; O 147: -2.04 1.42 -0.73; Zn 59: 0.37 -0.05 -2.73; O 166: 2.60 0.76 0.56; O 100: -1.07 -2.56 0.22; O 143: 0.09 2.89 0.14; O 82: 0.65 -1.21 2.59; Ga 1: 2.20 -0.38 2.03; Zn 49: 1.82 2.47 -0.47; O 102: 1.92 1.24 -2.11; O 128: 1.21 -1.70 -2.35; Zn 58: -0.15 -2.89 -1.51; O 92: -2.46 1.41 1.70; O 87: -0.03 1.83 2.77; Ga 9: 3.21 0.25 -1.12; Ga 46: -3.47 0.72 0.25; O 90: -1.29 0.45 -3.39; Ga 35: -2.12 1.79 -2.47; Zn 71: -0.31 0.22 3.78; O 106: -3.65 -0.90 -0.60", "about_this_form": ["The film doesn't go back once this defect is undone, so its changes include a lasting rearrangement."], "nuclei": [{"nucleus": "¹⁷O of atom 82", "is": "the most changed O within 4 Å", "neighbours_(and_how_many_O_each_metal_has)": "Ga at 1.85 Å (4 O), Zn at 1.94 Å (4 O), Zn at 2.09 Å (4 O), Zn at 2.14 Å (2 O)", "from_the_defect_Å": 2.93, "in_the_perfect_film": "Ga at 1.80 Å (4 O), Zn at 2.03 Å (4 O), Zn at 2.06 Å (5 O), Zn at 2.14 Å (4 O)", "moved_from_there_Å": 0.2, "in_the_perfect_film_in_r²SCAN": {"C_Q_MHz": -4.36, "η": 0.49}, "C_Q_MHz": {"r²SCAN": -4.73, "LAK": -4.57, "HSE06": -4.93}, "η": {"r²SCAN": 0.06, "LAK": 0.07, "HSE06": 0.08}}, {"nucleus": "⁶⁷Zn of atom 53", "is": "a metal with a share of the trapped electrons", "neighbours": "O at 1.83 and 2.14 Å; nearest metal Ga at 2.35 Å", "from_the_defect_Å": 1.29, "in_the_perfect_film": "O at 1.81, 1.90, 2.14 and 2.16 Å; nearest metal Ga at 2.71 Å", "moved_from_there_Å": 0.68, "s_electrons_gained_in_r²SCAN": 0.15, "in_the_perfect_film_in_r²SCAN": {"C_Q_MHz": -42.0, "η": 0.27}, "C_Q_MHz": {"r²SCAN": -50.7, "LAK": -51.1, "HSE06": -53.5}, "η": {"r²SCAN": 0.84, "LAK": 0.84, "HSE06": 0.79}}, {"nucleus": "⁷¹Ga of atom 11", "is": "a metal with a share of the trapped electrons", "neighbours": "O at 1.86, 1.91, 2.05 and 2.08 Å; nearest metal Zn at 2.35 Å", "from_the_defect_Å": 1.82, "in_the_perfect_film": "O at 1.86, 1.90, 1.94, 1.97 and 1.97 Å; nearest metal Zn at 2.71 Å", "moved_from_there_Å": 0.17, "s_electrons_gained_in_r²SCAN": 0.08, "in_the_perfect_film_in_r²SCAN": {"C_Q_MHz": 15.1, "η": 0.88}, "C_Q_MHz": {"r²SCAN": -15.7, "LAK": -16.3, "HSE06": -16.2}, "η": {"r²SCAN": 0.88, "LAK": 0.9, "HSE06": 0.92}}], "other_atoms_within_4_Å": {"columns": "the atom (and its neighbours), its distance from the defect in Å, C_Q in MHz in the perfect film in r²SCAN, the same here in r²SCAN, LAK and HSE06, and η here in r²SCAN", "rows": ["O 147 (Ga3) 2.59 4.63 4.98 4.60 5.19 0.65", "Zn 59 (4 O) 2.76 24.9 -33.1 -33.2 -34.8 0.60", "O 166 (Ga2Zn2) 2.77 3.51 3.60 3.44 3.73 0.50", "O 100 (Zn3) 2.79 5.22 4.46 4.22 4.62 0.84", "O 143 (Ga2Zn) 2.89 4.90 5.49 5.18 5.65 0.25", "Ga 1 (4 O) 3.02 -27.7 20.0 20.2 20.7 0.77", "Zn 49 (4 O) 3.10 25.5 27.3 27.6 27.7 0.21", "O 102 (Ga2Zn2) 3.12 -3.06 -2.77 -2.68 -2.90 0.56", "O 128 (GaZn2) 3.15 4.71 -4.33 -4.14 -4.49 0.77", "Zn 58 (4 O, was 3 O) 3.26 61.5 18.8 19.0 18.9 0.51", "O 92 (Ga3, was Ga3Zn) 3.31 -1.90 3.43 3.11 3.71 0.11", "O 87 (GaZn3) 3.32 2.87 1.49 1.39 1.52 0.56", "Ga 9 (4 O) 3.41 -13.8 -14.1 -14.1 -14.8 0.32", "Ga 46 (5 O) 3.55 9.2 -15.5 -15.6 -16.1 0.98", "O 90 (GaZn2) 3.66 5.39 5.74 5.35 5.89 0.10", "Ga 35 (4 O) 3.72 22.2 21.2 21.2 22.0 0.30", "Zn 71 (4 O) 3.80 8.4 16.6 17.0 17.1 0.61", "O 106 (Ga2Zn) 3.80 4.57 4.67 4.37 4.86 0.36"]}, "run_times": ["r²SCAN ground state, with core levels and field gradients, in VASP, 2 runs (167 to 168 atoms): 451 to 685 s each on 16 vCPUs (AMD EPYC, Intel Xeon).", "LAK ground state, with core levels and field gradients, in VASP (167 atoms): 734 s on 16 vCPUs (AMD EPYC).", "HSE06 ground state, with core levels and field gradients, in VASP (167 atoms): 3,748 s on 16 vCPUs (Intel Xeon)."]}